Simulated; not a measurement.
{"formula": "Ta6GaAl", "space_group": "R-3", "property": "relaxed structure and formation energy", "method": {"name": "r²SCAN", "program": "dft", "known_error": "On alloys and other crystals with few anions or none in our tests, it missed measured formation enthalpies by 0.05 eV per atom and volumes by 1.5% on average. Its competing phases and elements may have used any of our builds. Put on one zero, their energies agreed within 0.13 meV per atom in nine of ten, but about one magnetic run in fifty ended in another state."}, "notes": ["A learned potential took the relaxation's first steps, and DFT finished it. No distortion of lower symmetry was looked for, except any that an order of spins or orbitals brings, so the crystal may be unstable against one.", "The values with spin–orbit coupling rest on a further run, with no atom moved. All the others leave it out.", "The hull is built from a list of measured and predicted phases of these elements, in the same method. Most of those were relaxed by a learned potential and then loosely by DFT, which in a few left the potential's cell as it was.", "In our tests the cohesive energies of 22 transition metals missed by 0.4 eV per atom on average, and a compound carries its elements' errors in proportion.", "The states at the Fermi level are averaged over about 0.1 eV.", "The formation energy is relative to bcc Ta, α-Ga and fcc Al."], "structure": {"cell": {"a": 7.372, "c": 8.809}, "sites": [["Ta", "18f", 0.0059, 0.2582, 0.2451], ["Ga", "3a", 0, 0, 0], ["Al", "3b", 0, 0, 0.5]], "relaxed_in": "r²SCAN", "before_relaxation": {"source": "a calculated one from the Alexandria database", "space_group": "R-3", "cell": {"a": 7.417, "c": 8.852}, "sites": [["Ta", "18f", 0.0067, 0.2589, 0.2443], ["Ga", "3a", 0, 0, 0], ["Al", "3b", 0, 0, 0.5]]}}, "values": {"formation_energy_eV_per_atom": -0.148, "energy_above_hull_meV_per_atom": 85, "cohesive_energy_eV_per_atom": 6.92, "band_gap_eV": 0.0, "states_at_fermi_level_per_eV_per_atom": 1.02, "unenhanced_sommerfeld_coefficient_mJ_per_K2_per_mol_of_atoms": 2.4, "density_g_per_cm3": 14.21, "volume_Å3_per_atom": 17.27, "magnetic_order": "none", "formation_energy_with_spin_orbit_eV_per_atom": -0.151, "band_gap_with_spin_orbit_eV": 0.0, "states_at_fermi_level_with_spin_orbit_per_eV_per_atom": 1.03, "dimensions_of_bonding": 3, "is_polar": false, "nearest_neighbours_Å": {"Ta–Ta": 2.58, "Ta–Al": 2.85, "Ta–Ga": 2.86}, "neighbours": {"Ta": "10 Ta (2 at 2.58 to 2.60 and 8 at 3.09 to 3.26 Å), 2 Al at 2.85 and 2.93 Å and 2 Ga at 2.86 and 2.92 Å", "Ga": "12 Ta (6 at 2.86 and 6 at 2.92 Å) [icosahedron]", "Al": "12 Ta (6 at 2.85 and 6 at 2.93 Å) [icosahedron]"}, "lowest_mixture_of_other_formulas": [{"formula": "Ta7Al", "space_group": "F4_132", "share_of_atoms": 0.4, "formation_energy_eV_per_atom": -0.124, "structure_is_from": "our own calculations"}, {"formula": "Ta2Ga", "space_group": "I4/mcm", "share_of_atoms": 0.375, "formation_energy_eV_per_atom": -0.308, "structure_is_from": "OQMD"}, {"formula": "Ta2Al", "space_group": "P4_2/mnm", "share_of_atoms": 0.225, "formation_energy_eV_per_atom": -0.302, "structure_is_from": "the Materials Project"}], "energy_above_that_mixture_meV_per_atom": 85}, "notes_on_the_results": {"notes": ["Another structure of this formula, one built by analogy with a form of V₆GaAl, in space group Pm-3, lies 4 meV per atom above the crystal, which counts as a tie, and has nearly the same volume.", "No lower state came from starting with parallel or opposed spins."]}, "run_times": {"relaxation_and_ground_state": ["The learned potential PET-MAD, first guess at the structure, which DFT may not use (8 atoms): 16 s on 4 vCPUs (AMD EPYC).", "r²SCAN single point, 6 runs (8 atoms): from 5 s (81 k-points, spin-polarised) to 15 s (250 k-points, spin-polarised, light settings) on 4 vCPUs (AMD EPYC), summing to 58 s.", "r²SCAN single point, 4 runs (spin-polarised, light settings): from 6 s to 14 s (both of those: 16 atoms, 5×5×5 k-mesh) on 16 vCPUs (AMD EPYC), summing to 37 s.", "r²SCAN relaxation, 2 runs (8 atoms, 8 steps): 15 s (250 k-points) and 15 s (686 k-points) on 16 vCPUs.", "r²SCAN single point with band energies (8 atoms, 324 k-points, bands at 266 k-points): 10 s on 16 vCPUs (AMD EPYC).", "r²SCAN single point with density of states (8 atoms, 128 k-points, 1,024-point k-mesh for the density of states): 8 s on 16 vCPUs (AMD EPYC).", "r²SCAN+SOC single point with density of states (8 atoms, 128 k-points, 1,024-point k-mesh for the density of states): 17 s on 16 vCPUs (Intel Xeon).", "Together these used 32 vCPU-minutes."]}}